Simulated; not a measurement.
{"material": "amorphous HfO₂ on InAlAs₂", "family": "amorphous insulators on silicon, germanium and other cubic channels", "design": {"channel": "InAlAs2", "host": "Hf", "guest": null, "share": 0.5, "nitrogen": 0}, "what": "one periodic stack of amorphous HfO₂ and InAlAs₂(001), with two interfaces", "formula": "Al24Hf46In24As40O104", "method": "A stack is periodic, with two abrupt interfaces on InAlAs₂(001), and has no native oxide, interlayer, hydrogen or fixed charge. Both of the channel's faces end in Al and In. The insulator has just enough extra anions to take the electrons of the faces' cut bonds. The channel is an unstrained, ordered cell of eight atoms, and not a random alloy. The insulator was melted and quenched between the faces by the learned potential PET-MAD, with every mass set to 25 u, under restraints that keep the channel whole, its back bonds free of anions, the anions apart and the film unpolarised. Then r²SCAN relaxed it for up to about eight steps at one k-point, with the channel's inner planes held, and lined up the two sides by the potentials at their atoms. The insulator's edges are medians over 6 cells of the glass alone, which PET-MAD quenched and r²SCAN relaxed. They are from PBE0 with 1/ε∞ of exact exchange, in one snapshot of PET-MAD's zero-point and 300 K vibrations. The channel's edges are HSE06's at r²SCAN's lattice, with the valence edge raised as spin–orbit coupling raises r²SCAN's. The code is our DFT code, but for the channel's lattice and spin–orbit shift and the glass's ε∞, which are VASP's.", "check_against_measurements": {"summary": "This method failed its check, against internal photoemission from one group on 12 channels and photoemission from seven groups on silicon. Between channels, a change in the insulator's conduction edge over the channel's valence edge was 0.68 eV off (root mean square), where 0.5 was allowed and predicting no change gives 0.70. A change of insulator was 0.69 eV off for electrons, against 0.64, and 0.87 for holes, against 0.92. Without silica, both were about twice as far off as predicting no change. Against internal photoemission, the conduction edges of insulators other than silica lay 0.5 eV too low on silicon, on average, and 0.5 eV too high on germanium. Barriers for holes were 0.7 eV too high on average, and Al₂O₃'s and HfO₂'s on silicon 0.9 to 2.3 eV too high. Nine of the alloy channels weren't compared, SiGe among them. The channel's gap, which the barrier for electrons subtracts, is unchecked, as are the density, the permittivity and the bonds.", "properties": {}}, "caveats": ["The potential feels no long-range field, and it sets where the ions near the interface end up, and so the interface's dipole. Melting eight pairs again in r²SCAN moved their mean barriers by up to 0.7 eV, and the standard errors leave that out.", "A stack has a gap if r²SCAN gives it over 0.3 eV at its one k-point. The others are averaged in, and the mean is unsound if they are the majority.", "By our own rule, a cell is partly crystallised if its cations' strongest Bragg peak is over half a perfect crystal's. Glassy ones have 0.15 to 0.4 of it, and some lie between.", "The hybrid's gaps of these glasses can miss those of real films by about 2 eV either way. Silica's is 9.9 eV against a measured 8.9 (Afanas'ev and Stesmans, 2000)."], "this_stack": {"electron_barrier_ev": 2.56, "hole_barrier_ev": 2.31, "r2scan_gap_at_one_k_point_ev": 1.892}, "mean_of_all_stacks": {"electron_barrier_ev": 1.93, "hole_barrier_ev": 2.941, "percent_with_a_gap": 100.0}, "partly_crystallised": false, "strongest_bragg_peak_of_the_cations": 0.18, "mean_atom_of_the_channel_faces": {"bonds_to_insulator_anions": 2.062, "bonds_to_insulator_cations": 0.188, "bonds_along_the_face": 0.0, "share_with_under_four_bonds": 0.062}, "largest_force_left_ev_angstrom": 0.085, "quench_ps": 13.8, "structure_from_learned_potential": {"lattice_angstrom": [[11.771, 0.0, 0.0], [0.0, 11.771, 0.0], [0.0, 0.0, 31.441]], "sites_fractional": [["Al", 0.0161, 0.0129, 0.4592], ["In", 0.237, 0.2277, 0.4699], ["Al", 0.0562, 0.5362, 0.4778], ["In", 0.2624, 0.7603, 0.4569], ["Al", 0.5323, 0.0191, 0.473], ["In", 0.7582, 0.2506, 0.4712], ["Al", 0.515, 0.5244, 0.4719], ["In", 0.7398, 0.7261, 0.4691], ["As", 0.1196, 0.3785, 0.4263], ["As", 0.3955, 0.1256, 0.4255], ["As", 0.1154, 0.8763, 0.4132], ["As", 0.3961, 0.6228, 0.417], ["As", 0.6199, 0.3826, 0.427], ["As", 0.8898, 0.1367, 0.4196], ["As", 0.6159, 0.8715, 0.4247], ["As", 0.9027, 0.625, 0.4269], ["Al", 0.007, 0.2603, 0.3747], ["In", 0.2592, 0.0079, 0.3739], ["Al", 0.997, 0.7471, 0.3733], ["In", 0.2504, 0.4976, 0.3749], ["Al", 0.5044, 0.2541, 0.3769], ["In", 0.7492, 0.9996, 0.3762], ["Al", 0.5047, 0.7542, 0.3736], ["In", 0.7589, 0.5047, 0.3775], ["As", 0.1142, 0.125, 0.3276], ["As", 0.3858, 0.375, 0.3276], ["As", 0.1142, 0.625, 0.3276], ["As", 0.3858, 0.875, 0.3276], ["As", 0.6142, 0.125, 0.3276], ["As", 0.8858, 0.375, 0.3276], ["As", 0.6142, 0.625, 0.3276], ["As", 0.8858, 0.875, 0.3276], ["Al", 0.0, 0.0, 0.2808], ["In", 0.25, 0.25, 0.2808], ["Al", 0.0, 0.5, 0.2808], ["In", 0.25, 0.75, 0.2808], ["Al", 0.5, 0.0, 0.2808], ["In", 0.75, 0.25, 0.2808], ["Al", 0.5, 0.5, 0.2808], ["In", 0.75, 0.75, 0.2808], ["As", 0.1142, 0.375, 0.234], ["As", 0.3858, 0.125, 0.234], ["As", 0.1142, 0.875, 0.234], ["As", 0.3858, 0.625, 0.234], ["As", 0.6142, 0.375, 0.234], ["As", 0.8858, 0.125, 0.234], ["As", 0.6142, 0.875, 0.234], ["As", 0.8858, 0.625, 0.234], ["Al", 0.0, 0.25, 0.1872], ["In", 0.25, 0.0, 0.1872], ["Al", 0.0, 0.75, 0.1872], ["In", 0.25, 0.5, 0.1872], ["Al", 0.5, 0.25, 0.1872], ["In", 0.75, 0.0, 0.1872], ["Al", 0.5, 0.75, 0.1872], ["In", 0.75, 0.5, 0.1872], ["As", 0.1142, 0.125, 0.1404], ["As", 0.3858, 0.375, 0.1404], ["As", 0.1142, 0.625, 0.1404], ["As", 0.3858, 0.875, 0.1404], ["As", 0.6142, 0.125, 0.1404], ["As", 0.8858, 0.375, 0.1404], ["As", 0.6142, 0.625, 0.1404], ["As", 0.8858, 0.875, 0.1404], ["Al", 0.0059, 0.0039, 0.0904], ["In", 0.2546, 0.2413, 0.0926], ["Al", 0.9956, 0.5013, 0.0924], ["In", 0.2469, 0.7541, 0.0938], ["Al", 0.5026, 0.9994, 0.0933], ["In", 0.7484, 0.2512, 0.0943], ["Al", 0.4989, 0.5, 0.0944], ["In", 0.7529, 0.7474, 0.0938], ["As", 0.1174, 0.3721, 0.0486], ["As", 0.3878, 0.1152, 0.0429], ["As", 0.1267, 0.8763, 0.0412], ["As", 0.3913, 0.6341, 0.0487], ["As", 0.6057, 0.3709, 0.0476], ["As", 0.8938, 0.1454, 0.0469], ["As", 0.6204, 0.878, 0.0476], ["As", 0.8799, 0.6242, 0.0435], ["Al", 0.9862, 0.2947, 0.9954], ["In", 0.2871, 0.9684, 0.9907], ["Al", 0.0089, 0.7459, 0.9956], ["In", 0.2461, 0.5127, 0.0085], ["Al", 0.4842, 0.2565, 0.9983], ["In", 0.784, 0.9866, 0.0094], ["Al", 0.5032, 0.7589, 0.9999], ["In", 0.7067, 0.5263, 0.0034], ["O", 0.4242, 0.8506, 0.9672], ["O", 0.6917, 0.6268, 0.848], ["O", 0.7455, 0.1281, 0.6985], ["Hf", 0.5421, 0.0179, 0.8242], ["Hf", 0.9662, 0.1657, 0.9058], ["O", 0.1094, 0.6591, 0.5844], ["Hf", 0.2347, 0.0707, 0.8663], ["Hf", 0.5012, 0.4685, 0.6702], ["O", 0.6815, 0.4767, 0.6766], ["Hf", 0.2893, 0.9405, 0.7231], ["O", 0.0021, 0.3276, 0.5957], ["Hf", 0.2442, 0.702, 0.5467], ["O", 0.6935, 0.3887, 0.7554], ["O", 0.432, 0.0474, 0.623], ["Hf", 0.3651, 0.2683, 0.8163], ["Hf", 0.3912, 0.7341, 0.6417], ["O", 0.2074, 0.854, 0.5166], ["O", 0.9247, 0.0235, 0.7992], ["Hf", 0.9988, 0.3264, 0.6691], ["O", 0.1499, 0.6596, 0.8366], ["O", 0.2677, 0.2845, 0.5307], ["O", 0.9772, 0.7197, 0.94], ["O", 0.6704, 0.1271, 0.8476], ["Hf", 0.46, 0.3472, 0.9124], ["O", 0.7806, 0.6793, 0.6956], ["O", 0.6049, 0.6271, 0.4945], ["O", 0.5246, 0.8505, 0.8077], ["O", 0.8749, 0.5491, 0.8934], ["Hf", 0.0402, 0.0511, 0.6806], ["Hf", 0.0112, 0.5468, 0.9358], ["Hf", 0.6377, 0.6446, 0.9141], ["O", 0.9105, 0.8699, 0.9879], ["O", 0.1928, 0.0839, 0.7221], ["O", 0.9541, 0.3353, 0.8859], ["Hf", 0.8684, 0.6253, 0.8351], ["Hf", 0.1516, 0.2303, 0.7524], ["O", 0.5204, 0.234, 0.5623], ["O", 0.9631, 0.7629, 0.6567], ["O", 0.7741, 0.3938, 0.8344], ["O", 0.5572, 0.2894, 0.6767], ["O", 0.3391, 0.4747, 0.6938], ["O", 0.4469, 0.4903, 0.5199], ["Hf", 0.7669, 0.6764, 0.6272], ["O", 0.9451, 0.9935, 0.891], ["Hf", 0.9198, 0.7619, 0.7163], ["Hf", 0.1739, 0.533, 0.694], ["O", 0.9927, 0.1766, 0.7197], ["O", 0.2831, 0.9934, 0.9245], ["O", 0.6446, 0.6346, 0.5888], ["O", 0.6549, 0.9091, 0.6885], ["O", 0.0499, 0.6486, 0.7227], ["O", 0.0996, 0.1883, 0.6456], ["O", 0.4331, 0.9856, 0.7525], ["Hf", 0.3884, 0.9549, 0.5763], ["O", 0.0509, 0.4849, 0.6521], ["O", 0.9833, 0.4944, 0.8199], ["O", 0.9107, 0.9419, 0.714], ["Hf", 0.3564, 0.4087, 0.5671], ["Hf", 0.6396, 0.2893, 0.8138], ["O", 0.23, 0.6777, 0.6614], ["Hf", 0.7274, 0.3046, 0.694], ["Hf", 0.1127, 0.7879, 0.6309], ["Hf", 0.5461, 0.6914, 0.8197], ["O", 0.3086, 0.3187, 0.7575], ["O", 0.5522, 0.2019, 0.9524], ["Hf", 0.7867, 0.3845, 0.8981], ["O", 0.6456, 0.1121, 0.4841], ["Hf", 0.6561, 0.1128, 0.9121], ["O", 0.9357, 0.4163, 0.968], ["O", 0.9943, 0.4848, 0.5227], ["O", 0.7335, 0.7648, 0.9298], ["O", 0.1166, 0.2007, 0.8767], ["O", 0.4821, 0.8064, 0.5918], ["Hf", 0.4829, 0.2139, 0.6237], ["Hf", 0.6399, 0.1241, 0.5493], ["O", 0.5108, 0.6336, 0.6592], ["O", 0.5026, 0.0007, 0.5287], ["O", 0.4105, 0.8375, 0.6928], ["O", 0.2563, 0.4174, 0.8312], ["O", 0.2167, 0.8382, 0.7622], ["O", 0.4765, 0.4083, 0.612], ["Hf", 0.5128, 0.6582, 0.5516], ["O", 0.791, 0.2212, 0.7803], ["Hf", 0.1363, 0.6993, 0.7776], ["Hf", 0.6886, 0.5622, 0.7335], ["O", 0.6439, 0.1145, 0.6169], ["O", 0.7572, 0.0005, 0.9429], ["Hf", 0.8685, 0.8581, 0.925], ["O", 0.2488, 0.0639, 0.5688], ["Hf", 0.4063, 0.8744, 0.9009], ["O", 0.5802, 0.6495, 0.9764], ["O", 0.1258, 0.3657, 0.7127], ["O", 0.1414, 0.9468, 0.8461], ["Hf", 0.5578, 0.8745, 0.7372], ["Hf", 0.7431, 0.0042, 0.6488], ["Hf", 0.3753, 0.4792, 0.7646], ["O", 0.3212, 0.2608, 0.6128], ["O", 0.9068, 0.0622, 0.6364], ["O", 0.5232, 0.7385, 0.8833], ["O", 0.307, 0.7414, 0.8925], ["O", 0.0335, 0.2985, 0.794], ["O", 0.7865, 0.7843, 0.5267], ["O", 0.3912, 0.7371, 0.514], ["O", 0.8353, 0.2825, 0.6429], ["O", 0.2691, 0.8273, 0.5977], ["O", 0.0334, 0.1357, 0.5613], ["Hf", 0.8879, 0.1917, 0.5882], ["Hf", 0.1679, 0.24, 0.5855], ["O", 0.774, 0.2414, 0.5404], ["O", 0.7813, 0.8474, 0.6152], ["Hf", 0.8127, 0.0658, 0.7551], ["O", 0.3784, 0.9895, 0.8486], ["O", 0.1708, 0.6256, 0.4933], ["O", 0.5569, 0.9808, 0.8906], ["O", 0.1395, 0.4976, 0.899], ["Hf", 0.987, 0.9052, 0.8328], ["O", 0.2296, 0.5684, 0.7554], ["O", 0.799, 0.219, 0.918], ["O", 0.1944, 0.429, 0.584], ["O", 0.0246, 0.1849, 0.9619], ["O", 0.3633, 0.6063, 0.5833], ["O", 0.9711, 0.7703, 0.7855], ["O", 0.8838, 0.381, 0.7152], ["O", 0.8816, 0.5858, 0.6013], ["O", 0.5198, 0.5186, 0.7362], ["O", 0.6681, 0.9863, 0.7726], ["O", 0.8213, 0.5675, 0.7751], ["Hf", 0.8705, 0.8909, 0.5587], ["O", 0.3659, 0.2361, 0.8804], ["O", 0.6141, 0.3214, 0.8812], ["O", 0.2347, 0.1586, 0.8073], ["O", 0.0348, 0.8883, 0.5838], ["O", 0.1341, 0.0817, 0.4824], ["O", 0.964, 0.9503, 0.506], ["O", 0.154, 0.9162, 0.6727], ["Hf", 0.0923, 0.3756, 0.8489], ["Hf", 0.024, 0.505, 0.5841], ["Hf", 0.2848, 0.5895, 0.8672], ["O", 0.4906, 0.3898, 0.8076], ["O", 0.1078, 0.6127, 0.9857], ["O", 0.4154, 0.5018, 0.8979], ["O", 0.6149, 0.7103, 0.7585], ["O", 0.3974, 0.6101, 0.8138], ["O", 0.7918, 0.0378, 0.5657], ["Hf", 0.1198, 0.9881, 0.5394], ["O", 0.5033, 0.1747, 0.8012], ["Hf", 0.8779, 0.3865, 0.7798], ["O", 0.3978, 0.3565, 0.9727], ["O", 0.8893, 0.7836, 0.8628], ["O", 0.6889, 0.4846, 0.9372]]}, "structure_after_r2scan": {"lattice_angstrom": [[11.771, 0.0, 0.0], [0.0, 11.771, 0.0], [0.0, 0.0, 31.441]], "sites_fractional": [["Al", 0.0111, 0.0119, 0.4586], ["In", 0.2333, 0.2249, 0.4695], ["Al", 0.054, 0.5361, 0.4772], ["In", 0.2627, 0.7613, 0.4575], ["Al", 0.5286, 0.019, 0.473], ["In", 0.7542, 0.2488, 0.4715], ["Al", 0.5125, 0.5224, 0.4716], ["In", 0.7371, 0.724, 0.4688], ["As", 0.117, 0.3771, 0.4261], ["As", 0.3929, 0.1247, 0.4254], ["As", 0.1129, 0.8738, 0.414], ["As", 0.3942, 0.6228, 0.4172], ["As", 0.6171, 0.3799, 0.4268], ["As", 0.8861, 0.1373, 0.4194], ["As", 0.6135, 0.8706, 0.425], ["As", 0.9003, 0.6245, 0.4264], ["Al", 0.0059, 0.2591, 0.3746], ["In", 0.2565, 0.0053, 0.3744], ["Al", 0.9961, 0.7461, 0.3731], ["In", 0.2494, 0.4969, 0.3752], ["Al", 0.5027, 0.2524, 0.3768], ["In", 0.7474, 0.9982, 0.3764], ["Al", 0.5034, 0.753, 0.3737], ["In", 0.7567, 0.5028, 0.3776], ["As", 0.1142, 0.125, 0.3276], ["As", 0.3858, 0.375, 0.3276], ["As", 0.1142, 0.625, 0.3276], ["As", 0.3858, 0.875, 0.3276], ["As", 0.6142, 0.125, 0.3276], ["As", 0.8858, 0.375, 0.3276], ["As", 0.6142, 0.625, 0.3276], ["As", 0.8858, 0.875, 0.3276], ["Al", 0.0, 0.0, 0.2808], ["In", 0.25, 0.25, 0.2808], ["Al", 0.0, 0.5, 0.2808], ["In", 0.25, 0.75, 0.2808], ["Al", 0.5, 0.0, 0.2808], ["In", 0.75, 0.25, 0.2808], ["Al", 0.5, 0.5, 0.2808], ["In", 0.75, 0.75, 0.2808], ["As", 0.1142, 0.375, 0.234], ["As", 0.3858, 0.125, 0.234], ["As", 0.1142, 0.875, 0.234], ["As", 0.3858, 0.625, 0.234], ["As", 0.6142, 0.375, 0.234], ["As", 0.8858, 0.125, 0.234], ["As", 0.6142, 0.875, 0.234], ["As", 0.8858, 0.625, 0.234], ["Al", 0.0, 0.25, 0.1872], ["In", 0.25, 0.0, 0.1872], ["Al", 0.0, 0.75, 0.1872], ["In", 0.25, 0.5, 0.1872], ["Al", 0.5, 0.25, 0.1872], ["In", 0.75, 0.0, 0.1872], ["Al", 0.5, 0.75, 0.1872], ["In", 0.75, 0.5, 0.1872], ["As", 0.1142, 0.125, 0.1404], ["As", 0.3858, 0.375, 0.1404], ["As", 0.1142, 0.625, 0.1404], ["As", 0.3858, 0.875, 0.1404], ["As", 0.6142, 0.125, 0.1404], ["As", 0.8858, 0.375, 0.1404], ["As", 0.6142, 0.625, 0.1404], ["As", 0.8858, 0.875, 0.1404], ["Al", 0.0031, 0.0031, 0.0903], ["In", 0.2538, 0.2422, 0.0925], ["Al", 0.9945, 0.4994, 0.0918], ["In", 0.2414, 0.759, 0.0937], ["Al", 0.5002, 0.0, 0.0929], ["In", 0.7471, 0.2524, 0.0944], ["Al", 0.4976, 0.5005, 0.0943], ["In", 0.7508, 0.7483, 0.0934], ["As", 0.1116, 0.3656, 0.0474], ["As", 0.3817, 0.112, 0.0422], ["As", 0.1159, 0.8741, 0.0394], ["As", 0.3846, 0.6344, 0.05], ["As", 0.6027, 0.3693, 0.048], ["As", 0.8858, 0.1383, 0.0464], ["As", 0.6143, 0.8756, 0.0472], ["As", 0.873, 0.6188, 0.0432], ["Al", 0.9795, 0.2783, 0.9952], ["In", 0.276, 0.9669, 0.9893], ["Al", 0.9958, 0.7384, 0.9941], ["In", 0.238, 0.514, 0.0106], ["Al", 0.482, 0.2535, 0.9993], ["In", 0.7764, 0.9804, 0.0065], ["Al", 0.4937, 0.757, 0.0004], ["In", 0.699, 0.5236, 0.0015], ["O", 0.4146, 0.849, 0.9677], ["O", 0.6669, 0.6038, 0.8489], ["O", 0.7398, 0.1241, 0.6978], ["Hf", 0.5322, 0.0103, 0.8228], ["Hf", 0.959, 0.1458, 0.9061], ["O", 0.1066, 0.6558, 0.5837], ["Hf", 0.2183, 0.0493, 0.8623], ["Hf", 0.4968, 0.4627, 0.6714], ["O", 0.6769, 0.4712, 0.6776], ["Hf", 0.2893, 0.939, 0.7205], ["O", 0.9967, 0.3264, 0.5953], ["Hf", 0.2414, 0.6982, 0.5463], ["O", 0.6884, 0.3808, 0.7561], ["O", 0.4228, 0.0425, 0.624], ["Hf", 0.3584, 0.2648, 0.8201], ["Hf", 0.3876, 0.7283, 0.6409], ["O", 0.2053, 0.8523, 0.5168], ["O", 0.9094, 0.0149, 0.8008], ["Hf", 0.9939, 0.3244, 0.6694], ["O", 0.1512, 0.6528, 0.835], ["O", 0.2635, 0.2807, 0.5303], ["O", 0.9624, 0.705, 0.9392], ["O", 0.665, 0.1131, 0.8465], ["Hf", 0.4699, 0.3496, 0.9155], ["O", 0.7794, 0.6727, 0.6963], ["O", 0.6025, 0.6251, 0.4941], ["O", 0.5159, 0.8449, 0.8047], ["O", 0.8633, 0.5264, 0.8982], ["Hf", 0.0357, 0.0489, 0.6805], ["Hf", 0.0023, 0.5342, 0.9385], ["Hf", 0.5959, 0.6196, 0.9134], ["O", 0.8941, 0.8564, 0.9855], ["O", 0.1887, 0.0807, 0.7215], ["O", 0.9457, 0.3149, 0.8863], ["Hf", 0.8416, 0.5964, 0.8404], ["Hf", 0.1483, 0.226, 0.7528], ["O", 0.5132, 0.2323, 0.5633], ["O", 0.9599, 0.7593, 0.656], ["O", 0.7687, 0.3879, 0.8362], ["O", 0.5524, 0.2839, 0.677], ["O", 0.335, 0.4678, 0.6952], ["O", 0.4464, 0.4856, 0.5196], ["Hf", 0.7648, 0.6734, 0.6278], ["O", 0.9308, 0.9725, 0.8917], ["Hf", 0.9179, 0.7596, 0.7156], ["Hf", 0.1702, 0.5291, 0.6943], ["O", 0.9878, 0.1715, 0.7201], ["O", 0.2668, 0.9838, 0.9225], ["O", 0.6422, 0.6328, 0.5893], ["O", 0.6531, 0.9027, 0.6878], ["O", 0.0488, 0.6458, 0.7221], ["O", 0.0923, 0.1862, 0.6453], ["O", 0.4314, 0.9852, 0.7501], ["Hf", 0.3836, 0.9515, 0.5761], ["O", 0.0476, 0.481, 0.652], ["O", 0.9735, 0.481, 0.8239], ["O", 0.9028, 0.9411, 0.7123], ["Hf", 0.355, 0.4043, 0.567], ["Hf", 0.6333, 0.2811, 0.8138], ["O", 0.2264, 0.6719, 0.6605], ["Hf", 0.7226, 0.2995, 0.694], ["Hf", 0.1093, 0.7846, 0.63], ["Hf", 0.5352, 0.6858, 0.8183], ["O", 0.301, 0.3156, 0.7603], ["O", 0.5508, 0.1993, 0.9535], ["Hf", 0.7795, 0.3656, 0.9006], ["O", 0.6401, 0.1129, 0.484], ["Hf", 0.6448, 0.1033, 0.9109], ["O", 0.9256, 0.3995, 0.9688], ["O", 0.9938, 0.4848, 0.5222], ["O", 0.7181, 0.7287, 0.9255], ["O", 0.1074, 0.1816, 0.8762], ["O", 0.4788, 0.8032, 0.5915], ["Hf", 0.4762, 0.2086, 0.6245], ["Hf", 0.6347, 0.124, 0.5497], ["O", 0.5051, 0.6269, 0.6592], ["O", 0.4983, 0.9995, 0.5286], ["O", 0.409, 0.8339, 0.691], ["O", 0.2491, 0.41, 0.8354], ["O", 0.2295, 0.8298, 0.7593], ["O", 0.47, 0.4045, 0.6133], ["Hf", 0.5113, 0.6559, 0.5513], ["O", 0.786, 0.2142, 0.7809], ["Hf", 0.1361, 0.7013, 0.7765], ["Hf", 0.6856, 0.5566, 0.7343], ["O", 0.6358, 0.1084, 0.6168], ["O", 0.7359, 0.979, 0.9409], ["Hf", 0.8439, 0.8334, 0.9233], ["O", 0.2452, 0.0597, 0.5679], ["Hf", 0.3948, 0.8662, 0.901], ["O", 0.5642, 0.6422, 0.9773], ["O", 0.1214, 0.361, 0.7129], ["O", 0.1276, 0.9264, 0.8414], ["Hf", 0.5533, 0.8688, 0.7359], ["Hf", 0.7392, 0.0001, 0.6483], ["Hf", 0.3699, 0.4738, 0.7647], ["O", 0.3152, 0.2563, 0.613], ["O", 0.9021, 0.0596, 0.6355], ["O", 0.5112, 0.74, 0.8802], ["O", 0.2974, 0.7278, 0.8969], ["O", 0.0302, 0.2907, 0.7946], ["O", 0.7843, 0.7825, 0.5263], ["O", 0.3889, 0.7356, 0.5138], ["O", 0.8303, 0.2798, 0.6432], ["O", 0.2661, 0.8227, 0.5975], ["O", 0.0292, 0.1346, 0.5608], ["Hf", 0.8844, 0.1896, 0.5882], ["Hf", 0.1631, 0.2392, 0.5851], ["O", 0.7683, 0.2399, 0.5407], ["O", 0.7793, 0.8437, 0.6147], ["Hf", 0.8059, 0.0594, 0.7544], ["O", 0.3659, 0.975, 0.8471], ["O", 0.169, 0.6253, 0.492], ["O", 0.5404, 0.977, 0.8899], ["O", 0.1302, 0.49, 0.9007], ["Hf", 0.9688, 0.8919, 0.8324], ["O", 0.225, 0.5643, 0.7554], ["O", 0.7936, 0.1988, 0.9201], ["O", 0.1912, 0.4255, 0.5832], ["O", 0.0195, 0.1688, 0.9617], ["O", 0.3609, 0.6021, 0.5823], ["O", 0.9785, 0.7826, 0.7799], ["O", 0.879, 0.3756, 0.7162], ["O", 0.8782, 0.5822, 0.6014], ["O", 0.5162, 0.5137, 0.7374], ["O", 0.6614, 0.9808, 0.7714], ["O", 0.8158, 0.5574, 0.777], ["Hf", 0.8659, 0.8901, 0.5585], ["O", 0.3711, 0.2465, 0.8836], ["O", 0.6148, 0.3017, 0.8812], ["O", 0.2308, 0.1519, 0.8081], ["O", 0.031, 0.8854, 0.5831], ["O", 0.1297, 0.0799, 0.4817], ["O", 0.9586, 0.9506, 0.5054], ["O", 0.1495, 0.9135, 0.6716], ["Hf", 0.0827, 0.3635, 0.8509], ["Hf", 0.021, 0.5024, 0.5839], ["Hf", 0.2742, 0.5818, 0.8676], ["O", 0.4853, 0.3826, 0.8082], ["O", 0.0974, 0.6087, 0.9867], ["O", 0.4398, 0.5119, 0.8993], ["O", 0.6113, 0.7049, 0.758], ["O", 0.3882, 0.6029, 0.8143], ["O", 0.7853, 0.0359, 0.5658], ["Hf", 0.1154, 0.9865, 0.5387], ["O", 0.4944, 0.1688, 0.8028], ["Hf", 0.873, 0.376, 0.7808], ["O", 0.4003, 0.3578, 0.9741], ["O", 0.8739, 0.7596, 0.859], ["O", 0.6655, 0.4629, 0.9373]]}, "definitions": "The barrier for holes is the channel's valence edge less the insulator's, and that for electrons is the insulator's conduction edge less the channel's. By our own rule, the glass's valence edge passes over one filled level for every 20 anions, which in oxides usually puts it 0.2 to 0.7 eV under the highest, and with nitrogen can put it further. Its conduction edge passes over up to as many empty levels that are spread over fewer than ten atoms.", "run_times": ["r²SCAN and HSE06 on the channel's crystal in our DFT code (8 atoms): 322 s on 16 vCPUs (Intel Xeon).", "melt, quench and vibrations of the glass with PET-MAD, 6 runs (99 atoms): 858 to 1,550 s each on 4 vCPUs (AMD EPYC, Intel Xeon).", "r²SCAN relaxation of the glass in our DFT code, 6 runs (99 atoms): 121 to 575 s each on 16 vCPUs (AMD EPYC, Intel Xeon).", "levels of the glass in our DFT code, once with HSE06 and twice with dielectric-dependent PBE0, 6 runs (99 atoms): 457 to 883 s each on 16 vCPUs (AMD EPYC, Intel Xeon).", "melt and quench of the insulator on the channel with PET-MAD, 10 runs (238 atoms): 552 to 1,368 s each on 16 vCPUs (AMD EPYC, Intel Xeon).", "r²SCAN relaxation of the stack in our DFT code, 10 runs (238 atoms): 371 to 813 s each on 16 vCPUs (AMD EPYC, Intel Xeon)."]}